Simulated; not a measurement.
{"formula": "CsBiGeS4", "space_group": "P2_1/c", "property": "relaxed structure and ground state", "method": {"name": "LDA", "program": "dft", "in_general": "The crystal is relaxed with density functional theory in a plane-wave PAW code, using LDA, the local density approximation, with spin. DFT starts from a learned potential's guess (PET-MAD or PET-OMat) where that lies near the starting structure, and from the starting structure too where the guess goes far. A few collinear magnetic orders are tried wherever a moment survives, and the relaxation keeps the starting symmetry unless such an order lowers it. All this is at 0 K, for perfectly ordered crystals, without zero-point energy, spin–orbit coupling, a Hubbard U or long-range dispersion forces.", "caveats": ["Spin–orbit coupling, which is left out, may narrow or close this gap. In our tests on 266 insulators with bismuth, pooled over methods from PBE and r²SCAN to hybrids and G₀W₀, it took 0.45 eV off the gap in the median, and up to 1.7.", "Its PAW files were made for PBE, and in tests two programs' LDA formation energies typically differed by 0.01 eV per atom, and by 0.02 in oxides."]}, "values": {"volume_Å3_per_atom": 26.66, "density_g_per_cm3": 4.83, "formation_energy_eV_per_atom": -0.7, "band_gap_eV": 1.63, "least_direct_gap_eV": 1.72, "magnetic_order": "none"}, "structure": {"cell": {"a": 6.47, "b": 6.682, "c": 18.707, "beta": 112.63}, "sites": [["Cs", "4e", 0.2053, 0.2558, 0.468], ["Bi", "4e", 0.317, 0.7202, 0.276], ["Ge", "4e", 0.117, 0.2304, 0.6628], ["S", "4e", 0.1456, 0.1708, 0.783], ["S", "4e", 0.2389, 0.76, 0.4122], ["S", "4e", 0.3143, 0.5139, 0.141], ["S", "4e", 0.2958, -0.0004, 0.1494]], "relaxed_in": "LDA", "starting_structure": "a measured one from the Crystallography Open Database", "before_relaxation": {"space_group": "P2_1/c", "cell": {"a": 6.547, "b": 6.928, "c": 18.888, "beta": 110.17}, "sites": [["Cs", "4e", 0.2272, 0.2452, 0.4649], ["Bi", "4e", 0.3212, 0.6867, 0.2776], ["Ge", "4e", 0.1243, 0.2187, 0.6595], ["S", "4e", 0.1519, 0.1623, 0.779], ["S", "4e", 0.2212, 0.7455, 0.409], ["S", "4e", 0.2991, 0.5276, 0.1351], ["S", "4e", 0.3047, 0.0183, 0.148]]}}, "measured": ["Measured at 153 K: a = 6.547 Å, b = 6.928 Å, c = 18.888 Å and β = 110.17° (Yao et al., Inorganic Chemistry, 2002; COD 4319065). The relaxed volume is 7.2% smaller. In the measured cell, the relaxed fractional coordinates put every atom within 0.24 Å of its measured place."], "notes_on_the_results": {"notes": ["Relaxed CsBiGeS₄: space group P2_1/c, 28 atoms in the primitive cell, 26.66 Å³ per atom, 4.83 g/cm³", "Neighbours: Cs has 8 S at 3.37 to 3.61 Å [1 more S at 4.27 Å]. Bi has 7 S at 2.78 to 3.02 Å. Ge has 4 S at 2.19 to 2.22 Å [GeS₄ tetrahedron, angles 103 to 116°]. S1 has 1 Ge at 2.22 Å, 2 Bi at 2.86 Å and 1 Cs at 3.37 Å. S2 has 1 Ge at 2.19 Å, 1 Bi at 2.80 Å (Ge–S–Bi 86°) and 3 Cs (1 at 3.43, 1 at 3.50 and 1 at 3.56 Å). S3 and S4 have 1 Ge at 2.20 to 2.21 Å, 2 Bi at 2.78 to 3.02 Å and 2 Cs at 3.53 to 3.61 Å. The shortest Bi–Ge distance is 3.41 Å and Cs–Ge 3.90 Å.", "Formation energy: −0.700 eV per atom, from bcc Cs (space group Im-3m), rhombohedral Bi (space group R-3m), Ge (space group Fd-3m) and orthorhombic S₈ (space group Fddd).", "Magnetism: no moments survive from a start with parallel spins.", "Band gap (LDA): 1.63 eV, indirect, from a point near k = (0.15, 0.17, 0.25) to the zone-boundary point k = (0.5, 0, −1). The least direct gap is 1.72 eV, at the zone-boundary point k = (0.5, 0, −1). Spin–orbit coupling, which is left out, may narrow or close this gap. In our tests on 266 insulators with bismuth, pooled over methods from PBE and r²SCAN to hybrids and G₀W₀, it took 0.45 eV off the gap in the median, and up to 1.7. Here k is in the reciprocal axes of the conventional cell."]}, "run_times": {"this_calculation": ["LDA single point (28 atoms, 12 k-points, spin-polarised): 40 s on 4 vCPUs (Intel Xeon).", "LDA single point (28 atoms, 60 k-points): 29 s on 16 vCPUs (AMD EPYC).", "LDA relaxation (28 atoms, 12 k-points, 8 steps): 11 s on 16 vCPUs (AMD EPYC).", "LDA single point with band energies, 2 runs (28 atoms, 12 k-points): 15 s (bands at 27 k-points) and 16 s (bands at 58 k-points) on 16 vCPUs.", "Together these used 22 vCPU-minutes."]}}